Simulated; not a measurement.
{"formula": "Ti2CTe", "space_group": "R3m", "property": "Bader charges", "method": {"name": "r²SCAN, with Bader's analysis of the density", "program": "our DFT code", "known_error": "In our tests on over 100 crystals, our DFT code's and VASP's mean charges of an element differed by 0.01 e in the median, and by about 0.3 e at most, in perchlorates, where our DFT code's match a calculation with all the electrons."}, "notes": ["Sites are numbered by element in the order of the structure's list, and are given only where an element's atoms differ by 0.05 e or more.", "A Bader charge is not an oxidation state: in a salt it's usually smaller, and in an alloy it also counts how the atoms share the space.", "Our own script averages the atoms' charges, and gives any maximum of the density on a bond between two like atoms of a non-metal or metalloid to those atoms.", "Electrons between the atoms, as in an electride, count as an atom's unless the density has a maximum there.", "The values leave out spin–orbit coupling."], "caution": "The crystal's structure or ground state is in some doubt; see the notes after the results.", "values": {"mean_charges_e": {"Ti": 1.52, "C": -2.09, "Te": -0.94}, "charges_of_unlike_sites_e": {"Ti1": 1.48, "Ti2": 1.55}, "mean_basin_volumes_Å3": {"Ti": 9.8, "C": 14.7, "Te": 26.2}}, "structure": {"cell": {"a": 3.338, "c": 18.777}, "sites": [["Ti", "3a", 0, 0, 0], ["Ti", "3a", 0, 0, 0.2208], ["C", "3a", 0, 0, 0.607], ["Te", "3a", 0, 0, 0.7755]], "relaxed_in": "r²SCAN", "starting_structure": "a calculated one from the Alexandria database"}, "ground_state": {"method": "r²SCAN", "program": "our DFT code", "energy_above_hull_meV_per_atom": 126, "magnetic_order": "none"}, "notes_on_the_results": {"notes": ["The remaining notes are on the crystal's structure and ground state.", "Another structure of this formula, one built by analogy with a form of Ti₂CS, in space group P6_3/mmc, lies 38 meV per atom below the crystal."]}, "run_times": {"this_property": ["Our DFT code, r²SCAN single point with Bader charges (4 atoms, 4,000 k-points): 34 s on 4 vCPUs (Intel Xeon)."]}}